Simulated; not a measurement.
{"formula": "GaSbO4", "space_group": "P2_1/c", "property": "refractive index and optical absorption", "method": {"name": "r²SCAN by independent particles, moved to HSE06's gap, without excitons, local fields, phonons or spin–orbit coupling", "program": "dft", "known_error": "In our tests on 54 crystals with direct gaps over 1.2 eV, it missed the refractive index measured below the gap by 3% on average, while Abbe numbers were about a quarter too high, and absorption near the edge was often only half the measured."}, "notes": ["If p, d or f levels of Sb form a band edge, spin–orbit coupling mixes them, which can brighten a weak or forbidden transition, though not one that parity forbids, and can shrink the spread between polarisations.", "The onsets share the error of HSE06's gap. In our tests on 31 oxides and halides of Zn, Cd, Ga, In, Ge, Sn or Sb, HSE06's gap was nearly always narrower than the measured one, by 0.55 eV on average.", "The remaining notes are on the crystal's structure and ground state.", "The gap in r²SCAN is typically 20 to 30% too narrow, by our tests."], "values": {"refractive_index_at_long_wavelengths": 1.94, "electronic_permittivity": 3.75, "refractive_index_at_589_nm": 1.97, "refractive_index_at_589_nm_by_polarisation": {"at 29° from c": 1.94, "along b": 1.95, "at 52° from a": 2.02}, "birefringence_at_long_wavelengths": 0.089, "birefringence_at_589_nm": 0.086, "abbe_number": 35, "onset_of_direct_absorption_at_1_per_μm_eV": 3.78, "onset_above_band_gap_eV": 0.68, "onset_of_direct_absorption_at_10_per_μm_eV": 5.21, "direct_absorption_at_589_nm_per_μm": 0, "efficiency_of_an_ideal_solar_cell_0.5_μm_thick_by_direct_absorption_percent": 0.4}, "structure": {"cell": {"a": 5.514, "b": 4.626, "c": 5.552, "beta": 113.59}, "sites": [["Ga", "2a", 0, 0, 0], ["Sb", "2d", 0.5, 0, 0.5], ["O", "4e", 0.1561, 0.193, 0.3457], ["O", "4e", 0.3465, 0.6982, 0.6528]], "relaxed_in": "r²SCAN", "starting_structure": "a calculated one from the Alexandria database"}, "ground_state": {"method": "r²SCAN", "program": "dft", "energy_above_hull_meV_per_atom": 0, "magnetic_order": "none"}, "notes_on_the_results": {"notes": ["Every transition is moved up by 1.12 eV, which makes the least direct gap 3.10 eV, as in HSE06. That is also its band gap.", "The transition across r²SCAN's least direct gap, at Γ, is forbidden or nearly so: its Kane energy 2|p|²/m is under 0.01 eV. The first transition at that point whose mean Kane energy is 1 eV or more lies 0.61 eV higher.", "Direct absorption that is under 1 per μm, but can still matter in a thick piece, begins at the least direct gap of 3.10 eV.", "Some polarisation reaches 1 per μm at 3.71 eV, and at 4.60 eV all of them do, a spread of 0.89 eV. The first polarisation lies at 29° from c and the last at 53° from a, 90° apart.", "Sunlight (AM1.5G) offers 1.4 mA/cm² above the band gap of 3.10 eV, of which a film 500 nm thick on a mirror, with no reflection at its front, absorbs 0.2. With only the radiative loss of a perfect absorber with that gap, a film's efficiency would be 0.4%."]}, "run_times": {"this_property": ["HSE06 single point (12 atoms, 64 k-points): 10 s on 16 vCPUs (AMD EPYC).", "r²SCAN single point with independent-particle optics (12 atoms, 120 k-points, 60-point k-mesh for the optics, 84 bands, k·p interpolation between the k-points): 33 s on 4 vCPUs (AMD EPYC).", "r²SCAN single point with independent-particle optics (12 atoms, 120 k-points, 1 k-point for the optics, 17 empty bands): 13 s on 4 vCPUs (AMD EPYC).", "Together these used 5.7 vCPU-minutes."]}}